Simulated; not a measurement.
{"formula": "SrAl5", "space_group": "P6/mmm", "property": "optical response and colour of a metal", "method": {"name": "r²SCAN", "program": "dft", "known_error": "In our tests on 21 metals, its reflectance near 633 nm missed the measured one by 4 percentage points in the median, but by 19 to 28 in copper, TiN and AuAl₂, and in an earlier test by 38 in VN."}, "notes": ["The spectrum is that of independent particles, without local fields or spin–orbit coupling. The free electrons' damping isn't calculated, but taken as 0.1 eV. The transitions between bands are smeared by 0.1 eV, and their lifetimes, which would smooth peaks and dips, are left out.", "A reflectance is a flat surface's at normal incidence, and the colour is that of its mirror reflection in daylight. They and ε are means over polarisations. The film is free-standing and has that mean ε, and the sunlight is AM1.5G. The sphere is far smaller than the wavelength, and a value for a range is a mean over photon energy. The dip is the lowest clear local minimum from 390 to 750 nm, and its place is only rough.", "The lowest plasmon is taken as the first energy at which ε₁ rises through zero with an ε₂ under 2, or under 5 if that zero is sharp. The strongest peak of energy loss can lie far higher. Over 8 eV ε₁ often grazes zero, so the plasmon can be many eV wide, and another zero could have counted. Its energy hasn't been tested against measurement."], "values": {"unscreened_plasma_energy_of_free_electrons_eV": 6.48, "least_unscreened_plasma_energy_over_polarisations_eV": 5.89, "polarisation_of_plasmon_and_onset": "along c", "lowest_plasmon_eV": 13.11, "interband_onset_eV": null, "reflectance_percent": {"450 nm": 75, "550 nm": 70, "633 nm": 67, "650 nm": 68}, "permittivity_at_633_nm": {"ε1": -12, "ε2": 27}, "dip_in_reflectance": {"wavelength_nm": 620, "reflectance_percent": 66}, "interband_ε2": {"0.5 eV": 77, "0.75 eV": 81, "1 eV": 50, "1.25 eV": 27, "1.5 eV": 26, "2 eV": 27, "3 eV": 12, "5 eV": 2.9}, "plasmonic_quality_−ε1/ε2_at_633_nm": 0.45, "colour_CIELAB": {"L*": 87, "a*": -1, "b*": -4, "C*": 4}, "sunlight_absorbed_by_an_opaque_piece_percent": 26, "daylight_through_a_10_nm_film_percent": 13, "width_of_hyperbolic_range_eV": 0.0, "absorption_of_a_small_sphere_in_water_um2_per_um3": {"400 to 700 nm": 9.3, "700 to 1350 nm": 3.4}, "mean_interband_ε2_from_800_to_2500_nm": 51}, "structure": {"cell": {"a": 5.74, "c": 4.345}, "sites": [["Sr", "1a", 0, 0, 0], ["Al", "2c", "1/3", "2/3", 0], ["Al", "3g", 0.5, 0, 0.5]], "relaxed_in": "r²SCAN", "starting_structure": "a calculated one from the Open Quantum Materials Database"}, "ground_state": {"method": "r²SCAN", "program": "dft", "energy_above_hull_meV_per_atom": 63, "magnetic_order": "none"}, "notes_on_the_results": {"notes": ["The free electrons' plasma energy is 6.48 eV (5.9 across c and 7.5 along c). The plasmon is given for light polarised along c, where the crystal conducts best. With the transitions between bands, the lowest plasmon lies at 13.11 eV, where that polarisation's ε₁ rises through zero and ε₂, with the free electrons' part, is 0.10.", "For light polarised along c, the ε₂ of the transitions between bands is already over 1 at 0.3 eV, the lowest energy that is looked at, so no onset is given. A clear window, in which it stays under 1 just above the plasmon, is looked for only where the plasmon lies under 5 eV.", "At 633 nm, by axis, ε is −6.6 + 25i across c and −23 + 31i along c. Depending on the polarisation, it reflects 62% across c and 75% along c, a contrast of 13 points.", "The absorption of a small sphere of it in water has no strong, clear peak between 0.5 and 5 eV, but rises to 85 μm² per μm³ by 5 eV. The sphere's plasmon needs ε₁ near −3.5 and a small ε₂."]}, "run_times": {"this_property": ["r²SCAN single point with independent-particle optics (6 atoms, 640 k-points, 55 bands, k·p interpolation between the k-points): 32 s on 4 vCPUs (AMD EPYC)."]}}